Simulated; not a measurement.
{"formula": "TbP5O14", "space_group": "P2_1/c", "property": "orbital make-up of the electronic states", "method": {"name": "r²SCAN, with Löwdin's projections of the states", "program": "our DFT code", "known_error": "In our tests on 61 crystals, our DFT code and VASP agreed within 0.05 eV on a centre and 1 point on a share nine times in ten, but another choice of orbitals often changes a share by 10 to 60% of itself, and typically moves a centre by 0.1 eV, or by 0.3 for an early metal's d and 0.7 for a metal's p."}, "notes": ["Our DFT code projects the states on free atoms' orbitals, made orthogonal by Löwdin's method, and our own script averages over energy, so counts and shares are approximate.", "A shell's centre is the mean energy of the middle 80% of its filled states, over all its element's atoms, and its marks are the means around their 10% and 90% points. Its count includes its share of the bonds, so a formally empty shell has one too.", "Energies are from the valence-band top, and states are counted down to −12 eV. A shell may have gaps between its marks, so its centre is a mean and needn't be a level. Weight in a distant band can pull a mark far out, and the centre too.", "The shares of the highest filled and the lowest empty state are means over any states that are degenerate with them. Those within 0.3 eV can differ, since a flatter band nearby can outweigh that state.", "The d shell of Tb is wide enough to take in part of the neighbours' states, so its weight in the filled states can be too high.", "The remaining notes are on the crystal's structure and ground state.", "Tb is calculated as trivalent, with its 4f electrons held in the core, so their moment and levels are left out. Its PAW file is pslibrary's, regenerated with an added f projector that was set by agreement with VASP.", "Tb's filled 4f level can really lie above the anions' bands, and narrow the gap greatly.", "The gap in r²SCAN is usually too narrow, unless a real 4f level lies inside it."], "caution": "Some of these results are doubtful; see the notes after them.", "values": {"filled_shells": {"Tb 5d": {"electrons_per_atom": 1.1, "centre_eV": -3.76, "lower_mark_eV": -5.8, "upper_mark_eV": -1.4}, "P 3p": {"electrons_per_atom": 1.1, "centre_eV": -5.96, "lower_mark_eV": -10.2, "upper_mark_eV": -1.8}, "O 2p": {"electrons_per_atom": 4.9, "centre_eV": -3.07, "lower_mark_eV": -7.5, "upper_mark_eV": -0.6}}, "shares_within_0.3_eV_of_the_valence_band_top_percent": {"O 2p": 97, "P 3p": 1, "the rest": 2}, "shares_within_0.3_eV_of_the_conduction_band_bottom_percent": {"O 2p": 7, "Tb 5d": 2, "P 3p": 2, "the rest": 89}, "shares_of_the_highest_filled_state_percent": {"O 2p": 97, "P 3p": 1, "the rest": 2}, "shares_of_the_lowest_empty_state_percent": {"O 2p": 6, "Tb 5d": 1, "P 3p": 1, "the rest": 92}}, "structure": {"cell": {"a": 8.728, "b": 8.876, "c": 12.895, "beta": 90.62}, "sites": [["Tb", "4e", 0.2224, 0.1906, 0.0015], ["P", "4e", 0.0098, 0.5068, 0.7008], ["P", "4e", 0.1835, 0.7438, 0.5001], ["P", "4e", 0.2522, 0.5461, 0.1657], ["P", "4e", 0.2747, 0.5514, 0.8355], ["P", "4e", 0.492, 0.0034, 0.8295], ["O", "4e", 0.0293, 0.687, 0.9938], ["O", "4e", 0.0859, 0.1192, 0.8539], ["O", "4e", 0.0892, 0.1174, 0.1476], ["O", "4e", 0.087, 0.5695, 0.2079], ["O", "4e", 0.1316, 0.6015, 0.7691], ["O", "4e", 0.2084, 0.5795, 0.4992], ["O", "4e", 0.2656, 0.0975, 0.3838], ["O", "4e", 0.2782, 0.0947, 0.609], ["O", "4e", 0.2756, 0.6934, 0.1011], ["O", "4e", 0.2941, 0.6864, 0.9122], ["O", "4e", 0.3605, 0.5791, 0.26], ["O", "4e", 0.4139, 0.5824, 0.7635], ["O", "4e", 0.4156, 0.1163, 0.1211], ["O", "4e", 0.4211, 0.1255, 0.8902]], "relaxed_in": "r²SCAN", "starting_structure": "a calculated one from the Materials Project"}, "ground_state": {"method": "r²SCAN", "program": "our DFT code", "energy_above_hull_meV_per_atom": 0, "magnetic_order_without_4f_moments": "none"}, "notes_on_the_results": {"notes": ["What a shell has below the lowest energy that is counted, as in the 2s bands of N, O and F, is left out, so its count can be short. That limit may run through a band here, so the marks and centres of P 3p may depend on it.", "The rest of the states lies in shells that aren't named, such as most elements' outer s, or in no orbital, as between the atoms. At the conduction-band bottom it is so large that the named shells are a poor description. Most metals' empty p shells aren't projected on, so their neighbours' counts and shares take in part of that weight."]}, "run_times": {"this_property": ["Our DFT code, r²SCAN single point with density of states (80 atoms, 3×3×3 k-mesh, 245-point k-mesh for the density of states): 6.4 min on 16 vCPUs (AMD EPYC)."]}}